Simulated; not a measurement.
{"formula": "Sr3RuC4", "space_group": "C2/m", "property": "Bader charges", "method": {"name": "r²SCAN, with Bader's analysis of the density", "program": "our DFT code", "known_error": "In our tests on over 100 crystals, our DFT code's and VASP's mean charges of an element differed by 0.01 e in the median, and by about 0.3 e at most, in perchlorates, where our DFT code's match a calculation with all the electrons."}, "notes": ["Sites are numbered by element in the order of the structure's list, and are given only where an element's atoms differ by 0.05 e or more.", "A Bader charge is not an oxidation state: in a salt it's usually smaller, and in an alloy it also counts how the atoms share the space.", "Our own script averages the atoms' charges, and gives any maximum of the density on a bond between two like atoms of a non-metal or metalloid to those atoms.", "Electrons between the atoms, as in an electride, count as an atom's unless the density has a maximum there."], "structure": {"cell": {"a": 16.495, "b": 3.812, "c": 4.839, "beta": 101.44}, "sites": [["Sr", "2a", 0, 0, 0], ["Sr", "4i", 0.1687, 0, 0.7094], ["Ru", "2d", 0, 0.5, 0.5], ["C", "4i", 0.3378, 0, 0.8016], ["C", "4i", 0.3997, 0, 0.6757]], "relaxed_in": "r²SCAN", "starting_structure": "a calculated one from the Alexandria database"}, "values": {"mean_charges_e": {"Sr": 1.42, "Ru": -0.64, "C": -0.9}, "charges_of_unlike_sites_e": {"Sr1": 1.35, "Sr2": 1.45, "C1": -0.86, "C2": -0.94}, "mean_basin_volumes_Å3": {"Sr": 18.8, "Ru": 25.4, "C": 16.9}}, "ground_state": {"method": "r²SCAN", "program": "our DFT code", "energy_above_hull_meV_per_atom": 47, "magnetic_order": "none"}, "run_times": {"this_property": ["Our DFT code, r²SCAN single point with Bader charges (8 atoms, 675 k-points): 7 s on 16 vCPUs (AMD EPYC)."]}}